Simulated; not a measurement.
{"formula": "LaPd2SnP", "space_group": "P4/nmm", "property": "plasma frequency and Fermi velocity", "method": {"name": "r²SCAN", "program": "The DFT code and BoltzTraP2 26.3.1", "known_error": "In our tests on 28 metals, its plasma frequencies missed the measured ones by 13% in the median and were mostly too high, most of all in the magnets Fe and FeSn, at 1.7 and 2.6 times the measured."}, "notes": ["BoltzTraP2 interpolated the bands from 105 irreducible k-points. The sums over the Fermi surface are at 300 K, without spin–orbit coupling. The plasma frequency is Drude's, unscreened. All electrons are taken to have one mean free path λ, which isn't calculated. Correlations that make electrons heavier are left out."], "structure": {"origin_choice": 2, "cell": {"a": 4.287, "c": 10.894}, "sites": [["La", "2c", 0.25, 0.25, 0.2194], ["Pd", "2a", 0.75, 0.25, 0], ["Pd", "2c", 0.25, 0.25, 0.6575], ["Sn", "2b", 0.75, 0.25, 0.5], ["P", "2c", 0.25, 0.25, 0.8752]], "relaxed_in": "r²SCAN", "starting_structure": "a calculated one from the Open Quantum Materials Database"}, "values": {"plasma_frequency_eV": 3.81, "rms_fermi_velocity_1e5_m_per_s": 5.51, "resistivity_times_mean_free_path_1e-16_ohm_m2": 19.6, "lowest_plasma_frequency_eV": 3.32, "highest_plasma_frequency_eV": 4.04, "resistivity_times_mean_free_path_along_best_axis_1e-16_ohm_m2": 17.7, "resistivity_times_mean_free_path_along_worst_axis_1e-16_ohm_m2": 25.1}, "ground_state": {"method": "r²SCAN", "program": "dft", "energy_above_hull_meV_per_atom": 60, "magnetic_order": "none"}, "notes_on_the_results": {"notes": ["The plasma frequency is 4.04 eV in the ab plane and 3.32 along c, with a root mean square of 3.81. On their own k-mesh, these sums have 0.37 states per eV and atom at the Fermi level.", "The resistivity times λ is 17.7 × 10⁻¹⁶ Ω m² in the ab plane and 25.1 along c, with a harmonic mean of 19.6."]}, "run_times": {"this_property": ["r²SCAN single point with band energies (10 atoms, 256 k-points, bands at 50 k-points): 18 s on 4 vCPUs (AMD EPYC).", "r²SCAN single point with band energies, 2 runs (10 atoms, 256 k-points): 11 s (bands at 105 k-points) and 15 s (bands at 320 k-points) on 16 vCPUs (AMD EPYC).", "BoltzTraP2, band interpolation and Boltzmann transport, 2 runs (10 atoms): 3 s (6 bands, 105 irreducible k-points) and 4 s (5 bands, 50 irreducible k-points) on 4 vCPUs (AMD EPYC).", "Together these used 8.6 vCPU-minutes."]}}